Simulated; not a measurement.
{"formula": "Y11Nb3O24", "space_group": "P1", "property": "Seebeck coefficient against doping and temperature", "of": {"carriers": "holes"}, "method": {"name": "Boltzmann equation at a constant relaxation time, on HSE06's bands with spin–orbit coupling, as our own script fitted them to its levels and r²SCAN's", "program": "The DFT code and BoltzTraP2 26.3.1", "known_error": "In our only tests with gaps over 1 eV in r²SCAN, on three oxides and TiCoSb, whose gaps reach 2.2 eV, it fell short of all 14 measured coefficients, typically by a third."}, "notes": ["BoltzTraP2 interpolated the bands from 103 k-points that symmetry leaves distinct, and misses further points near the edges by about 3 meV.", "Each mass is that of one parabolic band with as many holes and the same conductivity or Seebeck coefficient.", "The values without an axis are for grains of all orientations side by side. In so low a symmetry the axes are the conductivity's principal ones, which are found anew at each doping and temperature.", "While one sign of carrier conducts, the coefficient depends on how the relaxation time changes with energy, and not on its length. The second set of values has scattering in proportion to the density of states, which in doped crystals missed measurements by more, nearly always falling short, and sometimes had the wrong sign.", "Doping only moves the Fermi level in the static crystal's bands, which is crude at 10²¹ per cm³. Phonon drag and polarons are left out, and whether the crystal can be so doped or so heated isn't calculated.", "The remaining notes are on the crystal's structure and ground state.", "In a wide-gap oxide of Ti, V, Nb, Ta, Mo or W, the gap in r²SCAN is typically 0 to 15% below the measured edge of absorption, by our tests."], "caution": "Some of these results are doubtful; see the notes after them.", "values": {"net_doping_per_cm3": [1e+18, 1e+19, 1e+20, 1e+21], "seebeck_coefficient_microvolt_per_K": {"300 K": [738, 540, 341, 139], "600 K": [777, 578, 380, 178], "900 K": [803, 605, 406, 206]}, "seebeck_coefficient_with_scattering_by_density_of_states_microvolt_per_K": {"300 K": [725, 527, 330, 136], "600 K": [770, 572, 373, 171], "900 K": [794, 596, 397, 196]}, "seebeck_coefficient_by_axis_microvolt_per_K": {"best conducting": {"300 K": [744, 546, 347, 142], "600 K": [773, 575, 376, 171], "900 K": [794, 595, 396, 194]}, "second": {"300 K": [728, 530, 331, 128], "600 K": [778, 580, 382, 184], "900 K": [814, 615, 417, 220]}, "third": {"300 K": [728, 530, 332, 139], "600 K": [789, 590, 392, 194], "900 K": [825, 626, 428, 230]}}, "conductivity_over_relaxation_time_1e18_per_ohm_m_s": {"300 K": [0.0033, 0.033, 0.33, 2.9], "600 K": [0.0023, 0.023, 0.22, 2.0], "900 K": [0.0016, 0.016, 0.16, 1.5]}, "conductivity_over_relaxation_time_by_axis_1e18_per_ohm_m_s": {"best conducting": {"300 K": [0.0062, 0.062, 0.62, 5.7], "600 K": [0.0043, 0.042, 0.42, 3.8], "900 K": [0.0029, 0.029, 0.29, 2.6]}, "second": {"300 K": [0.0021, 0.021, 0.21, 1.8], "600 K": [0.0014, 0.014, 0.14, 1.2], "900 K": [0.001, 0.01, 0.1, 0.93]}, "third": {"300 K": [0.0017, 0.017, 0.16, 1.4], "600 K": [0.0011, 0.011, 0.11, 1.0], "900 K": [0.00088, 0.0088, 0.087, 0.82]}}, "fermi_level_below_the_valence_band_top_eV": {"300 K": [-0.17, -0.11, -0.05, 0.02], "600 K": [-0.39, -0.27, -0.15, -0.02], "900 K": [-0.62, -0.44, -0.26, -0.07]}, "conductivity_mass_in_electron_masses": {"300 K": [8.4, 8.4, 8.5, 9.6], "600 K": [13, 13, 13, 14], "900 K": [17, 17, 18, 19]}, "seebeck_mass_in_electron_masses": {"300 K": [6.7, 6.7, 6.5, 5.5], "600 K": [4.5, 4.5, 4.4, 3.9], "900 K": [3.7, 3.7, 3.6, 3.4]}, "highest_power_factor_over_relaxation_time_1e10_W_per_m_K2_s": {"300 K": 6.3, "600 K": 6.4, "900 K": 6.2}, "doping_at_that_power_factor_per_cm3": {"300 K": 6e+20, "600 K": 8e+20, "900 K": 1e+21}, "seebeck_coefficient_at_that_power_factor_microvolt_per_K": {"300 K": 190, "600 K": 195, "900 K": 206}, "gap_of_these_bands_eV": 4.8}, "structure": {"cell": {"a": 8.298, "b": 8.341, "c": 8.4, "alpha": 70.84, "beta": 72.43, "gamma": 71.55}, "sites": [["Y", "1a", 0, 0, 0], ["Y", "1a", 0.0204, 0.8065, 0.6688], ["Y", "1a", 0.1928, 0.3597, 0.8846], ["Y", "1a", 0.2224, 0.1716, 0.547], ["Y", "1a", 0.3222, 0.9756, 0.2096], ["Y", "1a", 0.4964, 0.4984, 0.4829], ["Y", "1a", 0.5272, 0.3044, 0.1543], ["Y", "1a", 0.6888, 0.8657, 0.3792], ["Y", "1a", 0.715, 0.6658, 0.0452], ["Y", "1a", 0.8331, 0.4644, 0.6923], ["Y", "1a", 0.8868, 0.1964, 0.3512], ["Nb", "1a", 0.1001, 0.5956, 0.2815], ["Nb", "1a", 0.4001, 0.6835, 0.8271], ["Nb", "1a", 0.6059, 0.0815, 0.7666], ["O", "1a", 0.0108, 0.3782, 0.4073], ["O", "1a", 0.034, 0.2408, 0.7827], ["O", "1a", 0.0963, 0.1706, 0.1104], ["O", "1a", 0.1175, 0.0065, 0.4537], ["O", "1a", 0.1865, 0.802, 0.1727], ["O", "1a", 0.2107, 0.8894, 0.7831], ["O", "1a", 0.2713, 0.5255, 0.0262], ["O", "1a", 0.2862, 0.5992, 0.6936], ["O", "1a", 0.3163, 0.4416, 0.3597], ["O", "1a", 0.3969, 0.2278, 0.6747], ["O", "1a", 0.4436, 0.0749, 0.354], ["O", "1a", 0.4725, 0.1635, 0.9811], ["O", "1a", 0.5074, 0.8576, 0.8767], ["O", "1a", 0.5357, 0.7502, 0.2789], ["O", "1a", 0.5816, 0.6678, 0.6145], ["O", "1a", 0.6076, 0.5138, 0.9248], ["O", "1a", 0.6816, 0.417, 0.2542], ["O", "1a", 0.6988, 0.2913, 0.6364], ["O", "1a", 0.7441, 0.9874, 0.5636], ["O", "1a", 0.777, 0.0915, 0.1902], ["O", "1a", 0.8136, 0.9446, 0.8689], ["O", "1a", 0.9042, 0.7136, 0.1715], ["O", "1a", 0.9418, 0.5673, 0.8504], ["O", "1a", 0.9678, 0.6764, 0.486]], "relaxed_in": "r²SCAN", "starting_structure": "a guess, made by putting other elements into another crystal's structure, and relaxing or resizing it with learned potentials"}, "ground_state": {"method": "r²SCAN", "program": "dft", "energy_above_hull_meV_per_atom": 0, "magnetic_order": "none"}, "notes_on_the_results": {"notes": ["The holes are so heavy that they may hop rather than move in bands, which the calculation assumes.", "The bands are r²SCAN's, corrected by a fit to HSE06's own levels at 36 k-points. Near the edges the fit misses a point that is left out of it by about 2 meV, on average.", "The bands have a gap of 4.80 eV, against a gap of 3.73 eV in r²SCAN with spin–orbit coupling.", "Within 0.3 eV of their top, the valence bands have maxima at the zone-boundary point k = (0, 0.5, 0.5) (one valley), at the zone-boundary point k = (0.5, 0, 0) (one valley, 0.01 eV lower), at the zone-boundary point k = (0, 0.5, 0.5) (one valley, 0.08 eV lower) and at the zone-boundary point k = (0, 0.5, 0) (one valley, 0.13 eV lower). Here k is in the reciprocal axes of the conventional cell. Valleys with a barrier of under 15 meV between them count as one.", "The highest power factor is sought among the dopings of 10¹⁷ to 10²¹ per cm³ that give the coefficient the carriers' own sign, and leave the Fermi level within 0.5 eV of the gap. At 900 K it is still rising at one of those limits."]}, "run_times": {"this_property": ["r²SCAN+SOC single point with band energies, 5 runs (38 atoms, 3×3×3 k-mesh): from 76 s (bands at 7 k-points) to 4.9 min (bands at 47 k-points) on 16 vCPUs (Intel Xeon), summing to 13 min.", "Gaussian-process model of a hybrid's correction to the bands, 3 runs: 1 to 2 s each on 4 vCPUs (AMD EPYC), summing to 5 s.", "HSE06+SOC single point with band energies, 5 runs (38 atoms, 8 k-points, bands at 6 k-points, light settings): 3.3 to 9.1 min each on 32 vCPUs, summing to 35 min.", "BoltzTraP2, band interpolation and Boltzmann transport (38 atoms, 66 bands, 103 irreducible k-points): 9 s on 4 vCPUs (AMD EPYC).", "BoltzTraP2, band interpolation and search for valleys (38 atoms, 66 bands, 103 irreducible k-points): 3 s on 4 vCPUs (AMD EPYC).", "Together these used 22 vCPU-hours."]}}